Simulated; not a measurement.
{"formula": "CuI", "space_group": "P3m1", "property": "relaxed structure and formation energy", "method": {"name": "r²SCAN+rVV10", "program": "our DFT code", "known_error": "On layered crystals in our tests, it missed measured formation enthalpies by 0.08 eV per atom and volumes by 1.9% on average. Its competing phases and elements may have used any of our builds. Put on one zero, their energies agreed within 0.13 meV per atom in nine of ten, but about one magnetic run in fifty ended in another state."}, "notes": ["A learned potential took the relaxation's first steps, and DFT finished it. No distortion of lower symmetry was looked for, except any that an order of spins or orbitals brings, so the crystal may be unstable against one.", "The values with spin–orbit coupling rest on a further run, with no atom moved. All the others leave it out. In our tests on six compounds, our DFT code and VASP differed by 0.01 eV per atom on average in the coupling's effect on the formation energy.", "The hull is built from a list of measured and predicted phases of these elements, in the same method. Most of those were relaxed by a learned potential and then loosely by DFT, which in a few left the potential's cell as it was.", "In our tests the cohesive energies of 22 transition metals missed by 0.4 eV per atom on average, and a compound carries its elements' errors in proportion.", "A label such as Cu1 counts that element's sites, in the structure's order.", "The formation energy is relative to fcc Cu and solid I₂.", "r²SCAN binds monovalent Cu in halides too weakly against divalent Cu and the metal, by 0.3 to 0.5 eV for each Cu atom in our tests against measurement. So it makes the real CuCl, CuBr and CuI unstable, and halides with less Cu too stable.", "r²SCAN+rVV10 puts Cu's and Ag's filled d levels too high, so such a compound's gap is typically 1 to 2 eV too narrow, and can close.", "With spin–orbit coupling a gap in r²SCAN+rVV10 is usually too narrow, so it needn't be nearer the real one than the gap without."], "values": {"formation_energy_eV_per_atom": -0.18, "energy_above_hull_meV_per_atom": 13, "cohesive_energy_eV_per_atom": 2.97, "band_gap_eV": 2.09, "gap_is_direct": true, "least_direct_gap_eV": 2.09, "density_g_per_cm3": 6.04, "volume_Å3_per_atom": 26.17, "magnetic_order": "none", "formation_energy_with_spin_orbit_eV_per_atom": -0.166, "band_gap_with_spin_orbit_eV": 1.86, "least_direct_gap_with_spin_orbit_eV": 1.86, "dimensions_of_bonding": 2, "is_polar": true, "nearest_neighbours_Å": {"Cu–I": 2.57}, "neighbours": {"Cu1, Cu2, Cu3, Cu4, Cu5 and Cu6": "4 I at 2.57 to 2.67 Å and 3 Cu at 2.72 Å [CuI₄ tetrahedron, angles 100 to 118°]", "I1, I2, I3, I4, I5 and I6": "4 Cu at 2.57 to 2.67 Å"}, "lowest_mixture_of_other_formulas": [{"formula": "Cu4I5", "space_group": "I-4", "share_of_atoms": 0.9, "formation_energy_eV_per_atom": -0.215, "structure_is_from": "OQMD"}, {"formula": "Cu", "share_of_atoms": 0.1}], "energy_above_that_mixture_meV_per_atom": 13}, "measured": ["Measured on CuI (F-43m): band gap 2.95 eV.", "Measured on CuI (F-43m): band gap 2.95 eV (298 K).", "Measured on CuI (F-43m): band gap 3.1 eV (approximate value).", "Measured on CuI (F-43m): band gap 3.0 eV.", "Measured on CuI (F-43m): cohesive energy 2.65 eV per atom.", "Measured on CuI (F-43m): cohesive energy 125 kcal/mol (thermochemical cycle).", "Measured on CuI (marshite, F-43m): density 5.67 g/cm³.", "Measured on CuI (marshite, cubic, F-43m): density 5.68 g/cm³ (specific gravity).", "Measured on CuI (marshite, F-43m): density 5.6 g/cm³ (given as specific gravity).", "Measured on CuI (F-43m): formation enthalpy -67.8 kJ/mol (298.15 K).", "Measured on CuI (F-43m): formation enthalpy -68.2 kJ/mol (298 K).", "Measured on CuI (marshite, F-43m): formation enthalpy -67.8 kJ/mol (298 K).", "Measured on CuI (F-43m): volume 27.74 Å³/atom (diffraction).", "Measured on CuI (F-43m): volume 29.08 Å³/atom (diffraction)."], "structure": {"cell": {"a": 4.098, "c": 21.589}, "sites": [["Cu", "1a", 0, 0, 0], ["Cu", "1a", 0, 0, 0.3338], ["Cu", "1a", 0, 0, 0.6669], ["Cu", "1b", "1/3", "2/3", 0.2718], ["Cu", "1b", "1/3", "2/3", 0.9379], ["Cu", "1c", "2/3", "1/3", 0.6048], ["I", "1a", 0, 0, 0.2146], ["I", "1a", 0, 0, 0.5477], ["I", "1a", 0, 0, 0.8808], ["I", "1b", "1/3", "2/3", 0.0573], ["I", "1b", "1/3", "2/3", 0.3911], ["I", "1c", "2/3", "1/3", 0.7242]], "relaxed_in": "r²SCAN+rVV10", "before_relaxation": {"source": "a calculated one from the Materials Project", "space_group": "P3m1", "cell": {"a": 4.131, "c": 22.367}, "sites": [["Cu", "1a", 0, 0, 0], ["Cu", "1a", 0, 0, 0.3334], ["Cu", "1a", 0, 0, 0.6662], ["Cu", "1b", "1/3", "2/3", 0.2732], ["Cu", "1b", "1/3", "2/3", 0.9399], ["Cu", "1c", "2/3", "1/3", 0.6051], ["I", "1a", 0, 0, 0.2185], ["I", "1a", 0, 0, 0.5509], ["I", "1a", 0, 0, 0.8852], ["I", "1b", "1/3", "2/3", 0.0551], ["I", "1b", "1/3", "2/3", 0.3885], ["I", "1c", "2/3", "1/3", 0.721]]}}, "notes_on_the_results": {"notes": ["Through its 4 I, each Cu shares edges with 3 Cu, and corners with 6 Cu (Cu–I–Cu 100°).", "The strongest bonds, judged by their lengths, form layers, and the shortest contact between those is I–I at 4.13 Å.", "Another structure of this formula, in space group P6_3mc, is level with the crystal, and has nearly the same volume.", "The relaxed crystal is itself among the listed phases, one from the Materials Project, and the Materials Project or the COD lists a sample in its space group.", "No moments survive from a start with parallel spins.", "The band gap is direct, at Γ."]}, "run_times": {"relaxation_and_ground_state": ["Our DFT code, r²SCAN+rVV10 single point, 2 runs (12 atoms): 10 s (25 k-points) and 16 s (36 k-points, spin-polarised) on 4 vCPUs (AMD EPYC).", "Our DFT code, r²SCAN+rVV10 relaxation (12 atoms, 36 k-points, 7 steps): 24 s on 4 vCPUs (AMD EPYC).", "Our DFT code, r²SCAN+rVV10 relaxation (12 atoms, 162 k-points, 2 steps): 10 s on 16 vCPUs (AMD EPYC).", "Our DFT code, r²SCAN+rVV10 single point with band energies, 2 runs (12 atoms, 36 k-points): 15 s (bands at 4 k-points) and 22 s (bands at 32 k-points) on 4 vCPUs (AMD EPYC).", "Our DFT code, r²SCAN+rVV10+SOC single point with band energies, 2 runs (12 atoms, 25 k-points): 13 s (with a search for the band edges over many further k-points) and 14 s (bands at 7 k-points) on 16 vCPUs (AMD EPYC).", "Together these used 16 vCPU-minutes."]}}